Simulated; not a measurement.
{"formula": "PbUO2(SeO3)2", "space_group": "Pmc2_1", "property": "point defect", "of": {"defect": "interstitial H"}, "method": {"name": "r²SCAN supercell at one k-point, searched from several starting structures in PBEsol, corrected for its size, and set against HSE06's band edges", "program": "VASP 6.6.1, with our DFT code for the band edges and the permittivity, and pydefect 0.10.1 for the correction"}, "notes": ["Charges from +1 to −1 were calculated, in a supercell of 96 atoms whose images lie 11.8 Å apart. There, at one mean-value k-point, away from Γ, VASP relaxed eleven defect structures with PBEsol, and then, with r²SCAN, the best at each charge that the defect held. A relaxation stops, often at its first step in the second functional, once it is predicted to gain under 4 meV more in the first or 8 meV in the second, and that gain is counted. One that runs out of steps may have up to 50 meV left. The size correction (after Kumagai and Oba) uses a static permittivity of 8.1 to 18.6 by axis.", "Only its likeliest places were calculated, so a lower one may have been missed. Only the nearest neighbours are listed, so longer bonds may be left out. In such a compound of Pb, HSE06's gap may be too wide as well as too narrow, and the levels' depths err with it. The edges' error also passes into the formation energies of charged states, and of those with a shallow or localised carrier.", "The remaining notes are on the crystal's structure and ground state.", "Where empty 5f levels set the gap, that in r²SCAN can be far narrower than a hybrid functional's, and we haven't tested it against measurement.", "With spin–orbit coupling a gap in r²SCAN is usually too narrow, so it needn't be nearer the real one than the gap without."], "caution": "Some of these results are doubtful; see the notes after them.", "values": {"host_band_gap_eV": 3.55, "stable_charges": [1, 0], "transition_levels": [{"charges": "+1/0", "above_valence_band_eV": 1.89, "below_conduction_band_eV": 1.66}], "formation_energy_with_fermi_level_at_valence_band_top_eV": {"+1": -1.1, "0": 0.79, "-1": 4.58}, "formation_energy_with_fermi_level_in_mid_gap_eV": 0.67, "growth_for_these_energies": {"favours_the_defect": "most", "chemical_potentials_from_elements_at_0_K_eV": {"H": -0.91}, "in_equilibrium_with": ["elemental Se", "solid H₂O from the Materials Project", "solid PbUO₄ from the Materials Project"]}, "unpaired_electrons": {"+1": 0, "0": 1}, "capture_of_a_carrier": {"charge_before": 0, "captures": "hole", "zero_phonon_line_eV": 1.89, "relaxation_energy_eV": 0.72, "mean_phonon_energy_meV": 79, "huang_rhys_factor": null, "classical_barrier_to_nonradiative_capture_eV": 0.48, "emission_peak_if_radiative_eV": 1.17, "emission_width_at_300_K_eV": 0.59}}, "structure": {"cell": {"a": 11.955, "b": 5.922, "c": 11.464}, "sites": [["Pb", "2a", 0, 0.0082, 0], ["Pb", "2b", 0.5, 0.4377, 0.2003], ["U", "4c", 0.2481, 0.5039, 0.4454], ["Se", "2a", 0, 0.3531, 0.2516], ["Se", "2b", 0.5, 0.1043, 0.9326], ["Se", "4c", 0.2677, 0.1391, 0.669], ["O", "2a", 0, 0.0893, 0.1995], ["O", "2b", 0.5, 0.1993, 0.7948], ["O", "4c", 0.1073, 0.3318, 0.3503], ["O", "4c", 0.1529, 0.3249, 0.0313], ["O", "4c", 0.1652, 0.1975, 0.5692], ["O", "4c", 0.2197, 0.2508, 0.7951], ["O", "4c", 0.3463, 0.3406, 0.3589], ["O", "4c", 0.3518, 0.3509, 0.6135], ["O", "4c", 0.3902, 0.245, 0.9969]], "relaxed_in": "r²SCAN", "starting_structure": "a measured one from the Crystallography Open Database"}, "ground_state": {"method": "r²SCAN", "program": "our DFT code", "energy_above_hull_meV_per_atom": 0, "magnetic_order": "none"}, "notes_on_the_results": {"notes": ["Aligned by the mean electrostatic potential, HSE06's valence-band top lies 0.44 eV below r²SCAN's, and its conduction-band bottom 0.94 eV above r²SCAN's, whose gap is 2.16 eV with the supercell's settings. These values leave out spin–orbit coupling, which narrows the ground state's gap by 0.19 eV. Unless it is said below, a deep level stays put while those edges move, so its depth changes by that edge's shift.", "No negative state was found to be stable in the gap (though the crossing (0/−1) lies only 0.24 eV inside the conduction band).", "At a charge of +1, it has 1 O at 1.01 Å, and 2 O atoms have moved 0.6 to 0.8 Å towards it. At a charge of 0, with one unpaired electron and 91% of the atoms' spin on one U, it has 1 O at 1.00 Å, and 2 O atoms have moved 0.6 to 0.7 Å towards it.", "At a charge of −1 it or the atoms near it can rearrange, but the best such structure that was found misses being stable by 0.24 eV where it comes nearest: it has 1 Se at 1.50 Å.", "From H₂ gas at 1000 K and 1 bar, whatever else that would form, H⁺ costs −1.30 eV with the Fermi level at the valence-band top.", "At a charge of 0 the defect can capture a hole from the valence-band top, which frees 1.89 eV. The atoms then move, by 3.7 amu^½ Å in mass-weighted distance, and give 0.72 eV to phonons, so the emission peaks at 1.17 eV. Of that relaxation, 0.28 eV is the correction for the cell's size, mostly for the ions' polarisation beyond it. The motion and its forces are only those within the cell. By the forces that set off that motion, the phonons' mean energy is 79 meV, and so the Huang–Rhys factor is 9.1. That makes the band 0.56 eV wide at half its height in the cold, and 0.59 eV at 300 K. The two states' parabolas cross 0.48 eV up, which is the classical barrier to capture without light. Any error in HSE06's gap passes into these energies. Stiff modes rule the phonons' mean energy, and far softer ones the atoms' motion, so that Huang–Rhys factor can't be trusted. The hole is taken from its band's edge, though by this method it first traps itself in this crystal, by 0.52 eV, which would lower the zero-phonon line by as much. In our tests in GaN, this method's emission peaks were 0.15 to 0.9 eV too low.", "Much of the conduction-band bottom lies on U, whose 5f levels r²SCAN misplaces, so the defect's levels are less sure than usual.", "H₂ and O₂ are taken as no richer than at 1000 K and 1 bar, and all else is at 0 K. Steam and hydrogen's other gaseous compounds are counted only as solids at 0 K, so in a crystal that hydrogen reduces easily the true formation energy is higher. With the Fermi level less than 1.10 eV above the valence-band top its energy is below zero, so it would form until it had pushed the Fermi level back.", "The remaining notes are on the crystal's structure and ground state.", "The ground state's band edges weren't searched for again with spin–orbit coupling, so its gap with that may be too wide."], "on_the_method": {"known_error": "This sort of defect wasn't checked systematically, but donors' levels deeper than 0.1 eV were 0.4 eV from measured ones on average, and anion vacancies' 0.6 eV; formation energies were 0.5 eV off for Schottky and Frenkel pairs, nearly all in halides, and a like calculation of neutral oxygen vacancies was 0.8 eV off."}}, "run_times": {"this_property": ["Our DFT code, r²SCAN single point (48 atoms, 12 k-points): 48 s on 4 vCPUs (AMD EPYC).", "Our DFT code, HSE06 single point (48 atoms, 8 k-points): 4.3 min on 32 vCPUs (AMD EPYC).", "Our DFT code, r²SCAN single point with band energies (48 atoms, 45 k-points, bands at 4 k-points): 28 s on 16 vCPUs (AMD EPYC).", "Our DFT code, r²SCAN DFPT Γ-point phonons, permittivity and Born charges with their ground state (48 atoms, 24 k-points, 96-point k-mesh for the field's response in a reduced basis): 5.6 h on 16 vCPUs (AMD EPYC).", "pydefect, finite-size charge corrections, 13 runs: 2 to 3 s each on 4 vCPUs (AMD EPYC), summing to 35 s.", "Its runs, timed or not, include those on the perfect crystal, and any on an element, but not those behind its hull of competing phases."]}}